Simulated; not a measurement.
{"material": "amorphous SiO₂/largely crystalline HfO₂ with an oxide layer of 50% Po and 50% Ta", "family": "dipole layers between amorphous silica and largely crystalline hafnia", "design": {"dopant": "Po", "codopant": "Ta", "share": 50}, "added_cations_1e14_per_cm2": {"Po": 3.63, "Ta": 3.63}, "method": "Learned potentials made this structure. NEP89 quenched the two films, and PET-MAD relaxed them, and then, with every mass set to 25 u, melted the middle of the stack at 5000 K, held it at 3200 K for 4.5 ps, cooled it to 1400 K in 9 ps and then to 100 K, and relaxed it. r²SCAN at 500 eV (PAW, Γ point, dipole correction) then relaxed it for up to 12 steps, towards 0.12 eV/Å. Atoms tagged 0 stayed where the potentials put them, and those tagged 2 moved as one body. The undoped stacks' and crystalline oxides' values were calculated beforehand in the DFT code, with the same PAW files. A threshold shift is the vacuum step of a blank, which is the same stack with a layer of HfO₂, less this stack's.", "check_against_measurements": "This method missed its check: for six elements, differences between mean shifts were 0.32 V off, where 0.25 was allowed and predicting no change gives 0.44. That supports a large change's direction, and not its size. The other quantities are unchecked. No measured shift was compared for Po.", "limits": "There is no silicon channel, gate metal or fixed charge, and the layer was put at the interface by hand. The potentials have no explicit long-range electrostatics. PET-MAD's energies favour large dipoles more than r²SCAN's do, so it probably exaggerates differences between layers. The slab's free faces can set its gap. The melt's height is fixed by an assumed volume for each oxide, which the added thickness mostly repeats.", "note": "This is one small glass. Its step scatters from glass to glass by 0.6 to 1.2 V, depending on the layer, so only the mean of many is a prediction. A state's shares are as the DFT code divides it among the atoms, and another division would give other shares.", "zero_of_the_shifts": "The blank only adds HfO₂ to HfO₂, which should shift nothing, yet its vacuum step lies 0.26 ± 0.05 V from that of the stack with no layer, for an unknown cause. So the zero of these shifts is unsure by about that much, and those from the blank were mostly more negative than the measured ones.", "threshold_shift_of_all_cells_V": {"mean": -0.796, "standard_error": 0.076, "cells": 125, "mean_from_the_stack_with_no_layer": -0.512}, "r2SCAN": {"vacuum_step_hafnia_less_silica_eV": -1.486, "slab_gap_eV": 3.479, "highest_filled_state_shares": {"O": 0.95, "Si": 0.0, "Hf": 0.04, "Ta": 0.01, "Po": 0.0}, "lowest_empty_state_shares": {"O": 0.48, "Si": 0.03, "Hf": 0.01, "Ta": 0.04, "Po": 0.44}, "threshold_shift_V": -0.517, "largest_force_left_eV_per_angstrom": 0.28, "dopants": {"Po": {"effective_coordination_number": 3.44, "oxygen_bond_angstrom": 2.049, "share_of_its_oxygens_on_Si": 0.57, "share_of_its_oxygens_on_Hf": 0.14}, "Ta": {"effective_coordination_number": 5.12, "oxygen_bond_angstrom": 1.945, "share_of_its_oxygens_on_Si": 0.2, "share_of_its_oxygens_on_Hf": 0.6}}, "Si_O_Si_bridges": 41, "oxygens_on_one_Si": 14, "O_O_bonds": 0}, "structure_from_the_learned_potentials": {"cell_angstrom": [10.5, 10.5, 31.0], "elements": "O O Si O Si Si Si O O O O Si O O O O O O O Si O Si O Si O Si Si O O Si O Si O O O O O Si O O Si O Si Si O O Si O O O O Si Si O O O Si O Si O O O O O O O O Si O Si Si O Hf O O Hf O Hf O O Hf O Hf O O O O O Hf Hf O O Hf O O O O Hf O O Hf O O O O O O O Hf Hf O O O O Hf O Hf O Hf Hf O O Hf Hf Hf O O Hf O O Hf O Hf O O O O Hf O Hf O O O O O O O O O O Ta O O O O Ta O Po O O O Ta O Po O O Po O Ta Po", "tags": "01110001101101101001010101101101101111000100010111111011000110001001110122111111122221211221121121211211112212212122222112221121222221112211212111111111111111111111111111", "positions_angstrom": [[1.367, 3.552, 9.513], [10.236, 1.175, 10.8], [8.168, 4.794, 10.663], [6.704, 4.292, 11.295], [2.68, 0.043, 7.718], [1.785, 3.06, 8.017], [7.221, 2.867, 6.402], [3.777, 3.715, 10.927], [8.926, 9.55, 11.504], [1.906, 1.447, 7.95], [3.561, 10.475, 12.698], [6.929, 10.199, 15.014], [5.672, 4.278, 9.105], [6.606, 9.697, 19.961], [10.342, 0.251, 15.784], [3.459, 10.0, 9.064], [3.701, 6.824, 13.377], [0.466, 3.497, 7.092], [2.461, 7.602, 9.044], [3.58, 6.711, 11.759], [6.526, 1.433, 6.001], [1.348, 5.681, 16.951], [8.234, 2.994, 7.754], [7.5, 10.154, 10.977], [9.153, 5.465, 7.024], [7.683, 7.308, 14.741], [8.96, 2.125, 11.093], [6.089, 9.77, 7.235], [7.606, 1.258, 10.842], [5.162, 10.485, 12.838], [8.081, 5.749, 9.343], [10.44, 10.077, 11.099], [2.322, 5.828, 11.199], [5.876, 3.805, 6.615], [1.152, 3.79, 12.172], [0.01, 5.409, 16.076], [8.983, 5.593, 11.802], [2.092, 4.171, 10.938], [10.291, 7.312, 8.337], [7.688, 7.738, 7.812], [4.943, 3.433, 7.926], [4.557, 7.607, 15.937], [8.811, 6.591, 8.145], [9.366, 3.856, 6.872], [3.839, 0.305, 6.57], [3.626, 8.228, 11.185], [5.399, 0.698, 6.967], [4.765, 5.184, 15.097], [7.708, 8.834, 15.342], [7.033, 3.598, 16.933], [5.502, 9.881, 14.297], [2.086, 10.432, 13.436], [7.24, 2.046, 13.353], [5.242, 8.067, 9.025], [9.017, 3.476, 10.246], [4.908, 6.029, 11.128], [3.756, 8.474, 9.596], [8.5, 3.417, 5.482], [6.584, 8.789, 8.402], [8.595, 2.566, 12.624], [2.04, 9.226, 14.581], [1.533, 9.385, 7.422], [3.312, 3.668, 7.715], [7.314, 9.8, 9.451], [8.798, 5.308, 18.15], [0.505, 9.265, 9.814], [5.182, 1.82, 8.157], [4.814, 6.732, 14.592], [7.776, 0.642, 13.975], [5.213, 4.53, 10.633], [1.046, 8.33, 8.6], [0.986, 9.962, 12.325], [8.458, 9.652, 23.983], [4.96, 0.588, 25.51], [4.984, 4.194, 21.822], [3.789, 3.234, 17.671], [9.774, 6.57, 20.874], [5.054, 5.481, 20.036], [7.215, 1.694, 19.563], [4.77, 7.038, 21.42], [10.26, 2.617, 21.396], [10.205, 5.52, 23.702], [1.453, 4.401, 23.987], [3.208, 0.264, 23.699], [3.206, 5.512, 23.692], [10.224, 1.354, 19.726], [10.208, 0.27, 23.691], [6.681, 4.176, 19.948], [1.597, 0.721, 19.311], [6.708, 6.988, 25.084], [1.456, 0.586, 25.512], [3.151, 9.989, 19.96], [5.001, 0.481, 19.487], [1.453, 3.029, 25.461], [1.635, 7.131, 21.222], [6.267, 7.105, 13.94], [4.952, 3.03, 25.465], [8.411, 5.254, 20.057], [3.205, 2.986, 23.505], [9.094, 7.166, 13.954], [6.777, 2.749, 21.373], [8.455, 5.84, 25.518], [6.652, 0.689, 16.222], [10.313, 9.285, 19.82], [1.413, 4.091, 21.937], [7.631, 6.226, 15.927], [10.206, 8.243, 23.504], [6.706, 8.241, 23.501], [6.496, 8.259, 21.37], [10.207, 6.99, 25.089], [4.957, 5.839, 25.506], [3.24, 2.037, 19.35], [10.208, 2.994, 23.504], [2.253, 4.349, 16.869], [3.208, 6.985, 25.08], [3.207, 8.238, 23.496], [10.208, 1.737, 25.085], [6.708, 0.269, 23.693], [6.708, 1.735, 25.089], [3.256, 2.929, 21.332], [8.429, 4.112, 21.865], [8.458, 0.587, 25.511], [1.457, 9.652, 23.983], [3.207, 1.735, 25.089], [1.201, 5.398, 20.295], [6.943, 6.702, 20.175], [8.456, 8.282, 25.457], [3.262, 8.416, 21.272], [4.956, 8.28, 25.454], [8.459, 3.028, 25.459], [4.956, 4.397, 23.986], [6.708, 5.516, 23.695], [8.457, 4.404, 23.989], [8.476, 0.264, 18.007], [5.367, 1.837, 18.052], [8.54, 9.086, 21.728], [1.459, 8.28, 25.455], [4.958, 9.651, 23.983], [4.922, 9.493, 21.905], [8.576, 0.127, 19.99], [1.459, 5.839, 25.513], [3.776, 7.342, 19.089], [6.702, 2.99, 23.508], [3.076, 4.591, 20.109], [6.138, 9.727, 11.767], [1.624, 1.657, 21.239], [5.706, 1.559, 12.752], [1.424, 9.429, 21.929], [2.056, 7.072, 16.382], [1.032, 6.065, 18.478], [3.59, 8.244, 17.476], [4.625, 9.694, 17.83], [1.85, 1.356, 14.131], [1.698, 1.679, 17.48], [9.202, 2.628, 16.819], [8.534, 4.629, 16.439], [6.605, 3.239, 14.263], [4.547, 3.414, 14.118], [4.77, 4.802, 18.189], [8.498, 1.488, 21.64], [4.116, 2.518, 15.79], [10.422, 8.293, 21.382], [5.002, 1.691, 21.204], [0.611, 2.124, 15.825], [1.899, 9.376, 17.548], [9.022, 4.245, 14.487], [10.221, 5.416, 13.419], [10.2, 4.048, 19.997], [7.386, 1.776, 17.563], [0.619, 8.861, 16.001]]}, "structure_after_r2SCAN": {"cell_angstrom": [10.5, 10.5, 31.0], "elements": "O O Si O Si Si Si O O O O Si O O O O O O O Si O Si O Si O Si Si O O Si O Si O O O O O Si O O Si O Si Si O O Si O O O O Si Si O O O Si O Si O O O O O O O O Si O Si Si O Hf O O Hf O Hf O O Hf O Hf O O O O O Hf Hf O O Hf O O O O Hf O O Hf O O O O O O O Hf Hf O O O O Hf O Hf O Hf Hf O O Hf Hf Hf O O Hf O O Hf O Hf O O O O Hf O Hf O O O O O O O O O O Ta O O O O Ta O Po O O O Ta O Po O O Po O Ta Po", "tags": "01110001101101101001010101101101101111000100010111111011000110001001110122111111122221211221121121211211112212212122222112221121222221112211212111111111111111111111111111", "positions_angstrom": [[1.367, 3.552, 9.513], [10.339, 1.191, 10.809], [8.197, 4.78, 10.656], [6.742, 4.262, 11.293], [2.68, 0.043, 7.718], [1.785, 3.06, 8.017], [7.221, 2.867, 6.402], [3.813, 3.689, 10.947], [9.029, 9.557, 11.511], [1.906, 1.447, 7.95], [3.767, 10.437, 12.753], [7.202, 10.195, 15.104], [5.672, 4.278, 9.105], [6.997, 9.897, 20.23], [10.699, 0.035, 16.047], [3.459, 10.0, 9.064], [3.965, 6.782, 13.367], [0.466, 3.497, 7.092], [2.461, 7.602, 9.044], [3.682, 6.693, 11.768], [6.526, 1.433, 6.001], [1.757, 5.551, 17.086], [8.234, 2.994, 7.754], [7.6, 10.142, 10.973], [9.153, 5.465, 7.024], [7.969, 7.258, 14.766], [9.054, 2.13, 11.082], [6.089, 9.77, 7.235], [7.716, 1.245, 10.84], [5.361, 10.484, 12.932], [8.081, 5.749, 9.343], [10.544, 10.097, 11.121], [2.393, 5.797, 11.277], [5.876, 3.805, 6.615], [1.18, 3.746, 12.156], [0.376, 5.233, 16.289], [9.021, 5.555, 11.816], [2.141, 4.143, 10.942], [10.291, 7.312, 8.337], [7.688, 7.738, 7.812], [4.943, 3.433, 7.926], [4.934, 7.655, 15.845], [8.811, 6.591, 8.145], [9.366, 3.856, 6.872], [3.839, 0.305, 6.57], [3.652, 8.208, 11.187], [5.399, 0.698, 6.967], [4.976, 5.164, 15.132], [7.936, 8.787, 15.341], [7.432, 3.547, 17.029], [5.742, 9.945, 14.407], [2.264, 10.367, 13.446], [7.434, 2.039, 13.428], [5.242, 8.067, 9.025], [9.064, 3.478, 10.223], [4.968, 6.019, 11.058], [3.756, 8.474, 9.596], [8.5, 3.417, 5.482], [6.584, 8.789, 8.402], [8.718, 2.595, 12.611], [2.235, 9.057, 14.471], [1.533, 9.385, 7.422], [3.312, 3.668, 7.715], [7.314, 9.8, 9.451], [9.084, 5.361, 18.267], [0.505, 9.265, 9.814], [5.182, 1.82, 8.157], [5.102, 6.684, 14.559], [8.017, 0.652, 14.042], [5.25, 4.496, 10.639], [1.046, 8.33, 8.6], [1.153, 9.99, 12.293], [8.858, 9.798, 24.204], [5.36, 0.734, 25.731], [5.372, 4.322, 22.037], [4.163, 3.094, 17.865], [10.198, 6.76, 20.964], [5.423, 5.56, 20.117], [7.805, 1.985, 19.716], [5.111, 7.217, 21.436], [10.608, 2.83, 21.626], [10.605, 5.666, 23.922], [1.853, 4.547, 24.208], [3.608, 0.41, 23.92], [3.606, 5.658, 23.913], [10.572, 1.565, 19.987], [10.608, 0.415, 23.912], [7.092, 4.355, 20.171], [1.89, 0.782, 19.714], [7.107, 7.134, 25.304], [1.855, 0.732, 25.732], [3.466, 9.955, 20.135], [5.275, 0.439, 19.719], [1.853, 3.174, 25.682], [2.039, 7.292, 21.375], [6.582, 6.977, 13.926], [5.352, 3.176, 25.686], [8.812, 5.408, 20.203], [3.605, 3.132, 23.726], [9.385, 7.133, 13.98], [7.176, 2.898, 21.569], [8.854, 5.986, 25.738], [7.066, 0.634, 16.369], [10.811, 9.517, 20.061], [1.796, 4.274, 22.139], [7.993, 6.184, 15.97], [10.606, 8.389, 23.725], [7.106, 8.387, 23.721], [6.883, 8.396, 21.561], [10.607, 7.136, 25.31], [5.357, 5.984, 25.727], [3.621, 2.044, 19.618], [10.608, 3.139, 23.724], [2.619, 4.187, 17.101], [3.607, 7.131, 25.301], [3.607, 8.384, 23.717], [10.608, 1.882, 25.306], [7.108, 0.415, 23.914], [7.108, 1.88, 25.31], [3.678, 3.054, 21.551], [8.856, 4.28, 22.059], [8.858, 0.733, 25.732], [1.856, 9.798, 24.203], [3.607, 1.881, 25.31], [1.62, 5.54, 20.452], [7.382, 6.878, 20.377], [8.856, 8.428, 25.678], [3.624, 8.562, 21.608], [5.356, 8.426, 25.675], [8.859, 3.174, 25.68], [5.356, 4.543, 24.207], [7.108, 5.662, 23.916], [8.857, 4.55, 24.21], [8.863, 0.273, 18.253], [5.782, 1.715, 18.29], [8.95, 9.22, 21.917], [1.859, 8.426, 25.676], [5.358, 9.797, 24.204], [5.303, 9.645, 22.114], [8.962, 0.311, 20.221], [1.859, 5.985, 25.734], [4.328, 7.078, 18.904], [7.102, 3.136, 23.729], [3.482, 4.687, 20.316], [6.292, 9.708, 11.842], [1.994, 1.821, 21.517], [5.905, 1.556, 12.833], [1.808, 9.594, 22.164], [2.451, 6.852, 16.341], [1.493, 6.087, 18.587], [4.07, 8.173, 17.473], [5.058, 9.588, 18.061], [2.033, 1.232, 14.24], [2.014, 1.488, 17.798], [9.601, 2.57, 16.955], [8.926, 4.619, 16.556], [6.821, 3.23, 14.358], [4.794, 3.358, 14.286], [5.2, 4.579, 18.385], [8.859, 1.639, 21.915], [4.482, 2.426, 15.95], [10.811, 8.442, 21.595], [5.44, 1.816, 21.356], [0.948, 1.901, 16.12], [2.375, 9.18, 17.466], [9.339, 4.192, 14.566], [10.351, 5.34, 13.321], [10.598, 4.226, 20.176], [7.769, 1.757, 17.737], [1.032, 8.634, 16.033]]}, "run_times": ["melt and quench of 2 cells with the learned potential PET-MAD, 64 runs (170 atoms): 2,126 to 9,686 s each on 4 vCPUs (AMD EPYC, Intel Xeon).", "r²SCAN relaxation, 126 runs (170 atoms): 477 to 2,727 s each on 16 vCPUs (AMD EPYC, Intel Xeon).", "HSE06 single point, 4 runs (170 atoms): 732 to 1,342 s each on 16 vCPUs (AMD EPYC, Intel Xeon)."]}